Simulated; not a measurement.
{"material": "amorphous Si₅₄Al₂₆Y₁₄B₆ oxynitride with 45% N", "nominal_atomic_percent": {"Al": 10.63, "B": 2.45, "N": 26.59, "O": 32.5, "Si": 22.09, "Y": 5.73}, "how_its_cells_were_made": "The learned potential PET-MAD-S 1.6 cooled 6 melts of about 101 atoms (starting temperature 4000 to 4400 K) at 110 to 120 K/ps, with its pressure corrected to DFT's, to 45% of their starting temperature, and then to 300 K in a few ps. VASP, in r²SCAN+rVV10 without spin, then relaxed each glass's atoms and volume at 0 K. Springs kept the hot anions from pairing. So fast a quench leaves more disorder than a real glass has, and the composition may really crystallise or unmix.", "cell": "Number 3 of 6. One cell's values scatter about the glass's.", "atoms_in_the_cell": {"Al": 11, "B": 2, "N": 27, "O": 34, "Si": 23, "Y": 6}, "structure": {"method": "A learned potential's quench, last relaxed in r²SCAN+rVV10 by our DFT code.", "cubic_cell_side_angstrom": 10.852, "positions_angstrom": {"Al": [[0.1, 7.54, 3.79], [2.63, 8.43, 5.02], [10.36, 2.21, 8.88], [3.99, 3.18, 8.27], [7.01, 3.94, 4.87], [6.81, 7.11, 7.47], [0.27, 5.04, 9.64], [3.25, 0.79, 0.92], [6.58, 2.34, 7.15], [10.18, 8.77, 6.31], [8.32, 6.86, 4.66]], "B": [[5.49, 0.59, 1.13], [4.83, 5.97, 2.18]], "N": [[0.36, 6.51, 2.26], [4.05, 10.61, 7.44], [5.98, 8.75, 7.99], [2.85, 2.0, 9.02], [8.4, 6.28, 8.23], [3.08, 8.28, 8.44], [8.64, 9.59, 7.14], [4.83, 2.27, 7.0], [9.94, 7.36, 5.25], [7.39, 2.18, 5.41], [6.69, 8.48, 0.91], [8.09, 9.6, 9.6], [0.01, 10.55, 5.82], [0.52, 1.36, 3.69], [3.43, 5.73, 2.15], [0.38, 9.33, 3.25], [2.48, 8.22, 1.49], [5.04, 0.51, 4.8], [4.62, 10.49, 1.88], [2.42, 1.33, 5.77], [1.53, 10.64, 8.11], [5.65, 4.95, 1.42], [1.9, 4.48, 9.99], [5.64, 6.97, 2.98], [10.67, 8.59, 8.39], [10.22, 6.49, 10.4], [6.81, 7.15, 5.63]], "O": [[8.09, 8.06, 3.36], [2.47, 2.46, 0.88], [7.02, 0.65, 7.7], [0.45, 2.2, 10.35], [1.96, 7.2, 4.01], [7.7, 3.35, 8.03], [5.88, 3.11, 3.64], [6.44, 0.2, 0.23], [8.01, 5.06, 4.02], [9.71, 0.61, 8.77], [9.74, 3.92, 9.18], [9.1, 0.11, 3.96], [3.27, 1.41, 3.22], [2.93, 9.74, 3.79], [4.38, 5.91, 5.09], [4.77, 4.14, 9.56], [8.67, 10.42, 1.35], [7.24, 4.75, 10.21], [4.89, 1.81, 1.0], [4.29, 8.36, 5.73], [8.34, 6.35, 1.59], [3.51, 10.61, 10.25], [1.99, 3.46, 3.56], [0.11, 2.03, 7.18], [6.11, 4.38, 6.26], [6.88, 0.81, 2.96], [0.41, 6.06, 8.18], [8.96, 2.12, 2.11], [1.75, 0.03, 1.45], [4.89, 6.57, 10.33], [9.91, 4.43, 1.24], [1.48, 8.51, 6.34], [3.46, 4.57, 7.24], [5.2, 6.28, 7.67]], "Si": [[4.77, 5.23, 6.51], [8.22, 4.64, 8.85], [8.45, 0.64, 2.54], [6.29, 1.59, 4.27], [9.98, 6.1, 1.16], [7.19, 7.53, 2.17], [7.52, 9.81, 0.34], [1.98, 1.97, 4.2], [1.08, 0.74, 6.72], [3.04, 0.32, 8.78], [4.39, 8.93, 7.44], [7.19, 9.92, 8.07], [9.99, 6.93, 8.77], [4.11, 0.99, 6.24], [1.56, 8.92, 7.93], [5.43, 7.14, 4.73], [9.48, 9.86, 8.68], [1.97, 2.84, 10.19], [4.11, 10.84, 3.44], [10.76, 10.71, 4.1], [2.11, 6.77, 2.34], [5.62, 5.12, 10.57], [1.72, 9.5, 2.25]], "Y": [[8.97, 0.89, 6.34], [3.94, 3.51, 2.31], [3.2, 6.03, 8.96], [0.31, 2.7, 1.89], [4.44, 8.64, 0.31], [7.79, 4.16, 1.89]]}}, "density": {"method": "The volume that VASP's r²SCAN+rVV10 gave after the learned potential's quench.", "known_error": "It was 4% from the measured density (root mean square) in 45 oxide glasses and dense films.", "g_per_cm3": 3.14}, "thermal_conductivity": {"method": "Calculated by the harmonic theory of Allen and Feldman, in r²SCAN+rVV10 without spin, by our plane-wave PAW DFT code. That relaxed the cell's atoms again at its volume, to 0.003 eV/Å, and found its force constants by perturbation theory, at 500 eV and Γ. They were interpolated to 4×4×4 wavevectors, with the long-ranged forces of the Born charges. A mode's diffusivity sums its couplings to the others by the heat flux, and we gave that sum's delta function a Gaussian's standard deviation of 1.5 meV, which is four spacings of the lower half of the modes. The modes have Bose–Einstein statistics, and the structure is frozen at every temperature. Anharmonicity, the long free paths of sound waves, any electrons' heat and a film's interfaces are left out.", "known_error": "It usually reads low, and it failed its check on films. For about 55 bulk oxide glasses at room temperature, it gave a median 0.8 of the measured value, and 0.65 to 1.1 for eight in ten. About a quarter of those were measured as diffusivities, which we multiplied by our own heat capacities. For 19 oxide and nitride films the median was 0.8 too, but that range was 0.5 to 1.6, and it predicted the changes between one laboratory's films no better than assuming none. In–Zn and In–Ga–Zn oxides read 0.45 to 0.75, and no oxide of Hf or Zr could be checked. Other temperatures are nearly unchecked, and the cold values can be much lower still, as Si₃N₄'s was at 100 K.", "at_300_k_w_per_m_k": 0.935, "along_x_y_and_z_at_300_k_w_per_m_k": [1.01, 0.897, 0.893], "by_temperature_w_per_m_k": {"100 K": 0.388, "150 K": 0.588, "200 K": 0.739, "250 K": 0.851, "300 K": 0.935, "400 K": 1.05, "500 K": 1.12, "600 K": 1.16}}, "dielectric_response": {"method": "Perturbation theory in r²SCAN+rVV10 by our DFT code, on a shifted 2×2×2 mesh, with the ions' part from the harmonic modes at Γ. One soft mode can dominate that part in a cell.", "known_error": "These weren't themselves checked against measurements. In 356 oxide cells both constants were a median 2% above those of a method in VASP, whose static constant erred by about 25% against measured oxides. That one was 1.6 to 1.8 times too high for five of nine films with much La or Zr, and only 0.4 to 0.6 of the four highest measured constants, those of Nb₂O₅, SrTa₂O₆, LaLuO₃ and a bismuth borate.", "electronic_dielectric_constant": 3.31, "static_dielectric_constant": 8.18, "mean_born_charges_e": {"Al": 2.7, "B": 2.04, "N": -2.29, "O": -1.95, "Si": 3.16, "Y": 3.6}}, "run_times": ["r²SCAN+rVV10 relaxation, perturbation theory with a field and Allen–Feldman sums in our DFT code (103 atoms): 452 s on 16 vCPUs (AMD EPYC)."]}